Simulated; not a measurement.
{"formula": "SrPdO(AsO4)", "space_group": "C2/c", "property": "electric field gradients and quadrupole couplings", "method": {"name": "r²SCAN", "program": "dft", "known_error": "In our tests on 74 crystals, none a known magnet or with a U, 83 quadrupole couplings lay typically 10% from the measured ones, but small ones can be far off, and in four salts with nearly degenerate d orbitals Fe's Mössbauer splittings were mostly 1.6 to 3 times too large."}, "notes": ["The gradients are for atoms at rest. Vzz is the tensor's principal value of largest size. A coupling is the size of eQVzz/h, for the isotope's tabulated quadrupole moment Q (Stone, IAEA, INDC(NDS)-0833, 2021). A site's number counts its element's sites in the structure's order.", "The gradients are those of the magnetic state, whose order, uneven filling of the orbitals or slight distortion can give a site a gradient or an asymmetry that the structure's symmetry forbids. Where it makes a site's atoms differ, the largest is given. An NQR line leaves out the hyperfine field of that order, which would split it.", "The remaining notes are on the crystal's structure and ground state.", "r²SCAN can choose the wrong magnetic order, or give one to a crystal that really has none."], "caution": "Some of these results are doubtful; see the notes after them.", "structure": {"cell": {"a": 7.273, "b": 9.362, "c": 6.825, "beta": 103.35}, "sites": [["Sr", "4e", 0, 0.3621, 0.25], ["Pd", "4a", 0, 0, 0], ["As", "4e", 0, 0.7132, 0.25], ["O", "4e", 0, 0.0867, 0.25], ["O", "8f", 0.1273, 0.3931, 0.9282], ["O", "8f", 0.1362, 0.1792, 0.636]], "relaxed_in": "r²SCAN", "starting_structure": "a calculated one from the Alexandria database"}, "values": {"sites": {"Sr": {"Vzz_1e21_V_per_m2": 3.28, "asymmetry": 0.71, "isotope": "87Sr", "quadrupole_coupling_size_MHz": 24.2, "highest_NQR_line_MHz": 3.87}, "Pd": {"Vzz_1e21_V_per_m2": null}, "As": {"Vzz_1e21_V_per_m2": 6.23, "asymmetry": 0.51, "Vzz_axis": "at 83° to its shortest bond (to O)", "isotope": "75As", "quadrupole_coupling_size_MHz": 46.8, "highest_NQR_line_MHz": 24.4}, "O1": {"Vzz_1e21_V_per_m2": -7.55, "asymmetry": 0.08, "isotope": "17O", "quadrupole_coupling_size_MHz": 4.67, "highest_NQR_line_MHz": 1.4}, "O2": {"Vzz_1e21_V_per_m2": 12.8, "asymmetry": 0.13, "isotope": "17O", "quadrupole_coupling_size_MHz": 7.95, "highest_NQR_line_MHz": 2.38}, "O3": {"Vzz_1e21_V_per_m2": 11.6, "asymmetry": 0.97, "isotope": "17O", "quadrupole_coupling_size_MHz": 7.15, "highest_NQR_line_MHz": 1.9}}}, "ground_state": {"method": "r²SCAN", "program": "dft", "energy_above_hull_meV_per_atom": 71, "magnetic_order": "antiferromagnetic"}, "notes_on_the_results": {"notes": ["In 10²¹ V/m², Vzz comes out as −10.4 (asymmetry 0.83) at Pd. That isn't given as a value, since it's what is left of large parts that cancel, on which our codes have disagreed.", "By Löwdin's projections, As's p orbital along the axis of Vzz holds 0.67 electrons, and the two across it 0.68 each on average. These counts move charge from anions to cations, so they compare only between sites with like neighbours, and to about 0.03 electron. In our tests an imbalance of under 0.2 electron followed the gradient poorly.", "Where the asymmetry is near 1, Vzz's sign and axis say little.", "The remaining notes are on the crystal's structure and ground state.", "In r²SCAN, a gap as narrow as this crystal's is often half the real one, or less."]}, "run_times": {"this_property": ["r²SCAN single point with electric field gradients, 2 runs (16 atoms, spin-polarised): 2.1 min (432 k-points) and 3.6 min (864 k-points) on 16 vCPUs (AMD EPYC).", "r²SCAN single point (16 atoms, 432 k-points, spin-polarised): 2.3 min on 16 vCPUs (AMD EPYC).", "Together these used 2.1 vCPU-hours."]}}